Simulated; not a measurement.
{"formula": "Mg2IrCu", "space_group": "Fm-3m", "property": "plasma frequency and Fermi velocity", "method": {"name": "r²SCAN", "program": "The DFT code and BoltzTraP2 26.3.1", "known_error": "In our tests on 28 metals, its plasma frequencies missed the measured ones by 13% in the median and were mostly too high, most of all in the magnets Fe and FeSn, at 1.7 and 2.6 times the measured."}, "notes": ["BoltzTraP2 interpolated the bands from 288 irreducible k-points. The sums over the Fermi surface are at 300 K, without spin–orbit coupling. The plasma frequency is Drude's, unscreened. All electrons are taken to have one mean free path λ, which isn't calculated. Correlations that make electrons heavier are left out."], "structure": {"cell": {"a": 6.189}, "sites": [["Mg", "8c", 0.25, 0.25, 0.25], ["Ir", "4a", 0, 0, 0], ["Cu", "4b", 0.5, 0.5, 0.5]], "relaxed_in": "r²SCAN", "starting_structure": "a calculated one from the Open Quantum Materials Database"}, "values": {"plasma_frequency_eV": 6.33, "rms_fermi_velocity_1e5_m_per_s": 8.2, "resistivity_times_mean_free_path_1e-16_ohm_m2": 10.7}, "ground_state": {"method": "r²SCAN", "program": "dft", "energy_above_hull_meV_per_atom": 34, "magnetic_order": "none"}, "notes_on_the_results": {"notes": ["On their own k-mesh, these sums have 0.34 states per eV and atom at the Fermi level.", "The remaining notes are on the crystal's structure and ground state.", "The crystal's relaxation began in space group Pmmn with 8 atoms in the primitive cell, and ended within 0.03 Å of the higher symmetry of space group Fm-3m."]}, "run_times": {"this_property": ["r²SCAN single point with band energies, 3 runs (4 atoms, 9×9×9 k-mesh): from 10 s (bands at 126 k-points) to 17 s (bands at 320 k-points) on 4 vCPUs (Intel Xeon), summing to 38 s.", "BoltzTraP2, band interpolation and Boltzmann transport, 2 runs (4 atoms, 3 bands): 9 s (126 irreducible k-points) and 9 s (288 irreducible k-points) on 4 vCPUs (Intel Xeon).", "Together these used 3.7 vCPU-minutes."]}}